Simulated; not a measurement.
{"formula": "TlMn3S6", "space_group": "P-3m1", "property": "orbital make-up of the electronic states", "method": {"name": "r²SCAN+rVV10, with Löwdin's projections of the states", "program": "our DFT code", "known_error": "In our tests on 61 crystals, our DFT code and VASP agreed within 0.05 eV on a centre and 1 point on a share nine times in ten, but another choice of orbitals often changes a share by 10 to 60% of itself, and typically moves a centre by 0.1 eV, or by 0.3 for an early metal's d and 0.7 for a metal's p."}, "notes": ["Our DFT code projects the states on free atoms' orbitals, made orthogonal by Löwdin's method, and our own script averages over energy, so counts and shares are approximate.", "A shell's centre is the mean energy of the middle 80% of its filled states, over all its element's atoms, and its marks are the means around their 10% and 90% points. Its count includes its share of the bonds, so a formally empty shell has one too.", "Energies are from the Fermi level, and states are counted down to −12 eV, or −17 for Tl 6s, Tl 6p and S 3p. A shell may have gaps between its marks, so its centre is a mean and needn't be a level. Weight in a distant band can pull a mark far out, and the centre too.", "Densities of states are of both spins, and are converged to about 5%, except beside narrow peaks and in dips. Those at the Fermi level are averaged over about 0.1 eV, so beside a steep edge they take in its tail.", "The rest of the states lies in shells that aren't named, such as most elements' outer s, or in no orbital, as between the atoms. Most metals' empty p shells aren't projected on, so their neighbours' counts and shares take in part of that weight.", "These states are calculated without spin–orbit coupling, which would split Tl 6p.", "The remaining notes are on the crystal's structure and ground state.", "Without a U, r²SCAN+rVV10 can turn an insulating sulfide or selenide with moments into a metal, as r²SCAN did GaV₄S₈ in our tests, though most such metals had no gap in HSE06 either.", "r²SCAN+rVV10 can give a metal moments that are too large, or that the real one lacks, and can choose the wrong order."], "caution": "The crystal's structure or ground state is in some doubt; see the notes after the results.", "structure": {"cell": {"a": 3.398, "c": 19.024}, "sites": [["Tl", "1a", 0, 0, 0], ["Mn", "1b", 0, 0, 0.5], ["Mn", "2c", 0, 0, 0.2115], ["S", "2d", "1/3", "2/3", 0.1405], ["S", "2d", "1/3", "2/3", 0.432], ["S", "2d", "1/3", "2/3", 0.7206]], "relaxed_in": "r²SCAN+rVV10", "starting_structure": "a calculated one, made by putting other elements into a structure from the Materials Project or the Crystallography Open Database and relaxing it with the learned potential PET-OMat"}, "values": {"filled_shells": {"Tl 6s": {"electrons_per_atom": 1.7, "centre_eV": -5.64, "lower_mark_eV": -8.3, "upper_mark_eV": -2.8}, "Tl 6p": {"electrons_per_atom": 1.2, "centre_eV": null, "lower_mark_eV": null, "upper_mark_eV": -0.3}, "Mn 3d": {"electrons_per_atom": 5.2, "centre_eV": -3.94, "lower_mark_eV": -5.5, "upper_mark_eV": -2.3}, "S 3p": {"electrons_per_atom": 4.6, "centre_eV": -3.62, "lower_mark_eV": -5.8, "upper_mark_eV": -1.4}}, "states_at_the_fermi_level_per_eV_per_atom": 0.28, "mean_states_per_eV_per_atom_in_ranges_from_the_fermi_level": {"−1.5 to 0 eV": 0.26, "−0.3 to 0 eV": 0.22, "0 to 0.3 eV": 0.31, "0 to 1.5 eV": 0.78}, "shares_at_the_fermi_level_percent": {"S 3p": 43, "Mn 3d": 34, "Tl 6p": 14, "Tl 6s": 2, "the rest": 7}, "states_at_the_fermi_level_per_eV_per_atom_of_its_element": {"Tl 6s": 0.05, "Tl 6p": 0.4, "Mn 3d": 0.32, "S 3p": 0.21}}, "ground_state": {"method": "r²SCAN+rVV10", "program": "our DFT code", "energy_above_hull_meV_per_atom": 21, "magnetic_order": "ferromagnetic", "kind_of_order_is_decided_in_this_method": false}, "notes_on_the_results": {"notes": ["Part of Tl 6p lies far down, among the s bands, which pull its lower mark down to −12.9 eV, and can pull its centre too, which comes out at −4.98 eV, so neither is given as a value.", "Within 1.5 eV of the Fermi level the density of states, per eV and atom and averaged over about 0.1 eV, is highest (1.22) at +1.45 eV. Within 1.5 eV of the Fermi level it is lowest (0.17) at −0.30 eV.", "The remaining notes are on the crystal's structure and ground state.", "The crystal's relaxation moved far from the starting structure.", "The magnetic order is undecided, since the lowest states are too close to rank with confidence."]}, "run_times": {"this_property": ["Our DFT code, r²SCAN+rVV10 single point with density of states (10 atoms, 432 k-points, 1,936-point k-mesh for the density of states, spin-polarised): 68 s on 16 vCPUs (Intel Xeon)."]}}